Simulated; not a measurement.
{"formula": "HgMn(SCN)4", "space_group": "I-4", "property": "relaxed structure and formation energy", "method": {"name": "r²SCAN", "program": "dft", "known_error": "On compounds other than oxides and halides in our tests, it missed measured formation enthalpies by 0.06 eV per atom and volumes by 1.6% on average. Its competing phases and elements may have used any of our builds. Put on one zero, their energies agreed within 0.13 meV per atom in nine of ten, but about one magnetic run in fifty ended in another state."}, "notes": ["The values with spin–orbit coupling rest on a further run, with no atom moved and the spins started along c. All the others leave it out.", "The hull is built from a list of measured and predicted phases of these elements, in the same method. Most of those were relaxed by a learned potential and then loosely by DFT, which in a few left the potential's cell as it was.", "In our tests the cohesive energies of 22 transition metals missed by 0.4 eV per atom on average, and a compound carries its elements' errors in proportion.", "Our list of phases has no other structure of this formula, so none was compared.", "Its gap is called direct or indirect in the zone of the magnetic cell, which is twice as large as the crystal's primitive cell and folds its bands.", "r²SCAN can choose the wrong magnetic order, or give one to a crystal that really has none."], "caution": "Some of these results are doubtful; see the notes after them.", "structure": {"cell": {"a": 11.345, "c": 4.422}, "sites": [["Hg", "2a", 0, 0, 0], ["Mn", "2c", 0, 0.5, 0.25], ["C", "8g", 0.0785, 0.271, 0.8799], ["N", "8g", 0.0481, 0.3565, 0.0048], ["S", "8g", 0.1237, 0.1534, 0.7003]], "relaxed_in": "r²SCAN", "before_relaxation": {"source": "a calculated one from the Materials Project", "space_group": "I-4", "cell": {"a": 11.423, "c": 4.602}, "sites": [["Hg", "2a", 0, 0, 0], ["Mn", "2c", 0, 0.5, 0.25], ["C", "8g", 0.0791, 0.2729, 0.8895], ["N", "8g", 0.0501, 0.3588, 0.0132], ["S", "8g", 0.1221, 0.1565, 0.7122]]}}, "values": {"formation_energy_eV_per_atom": 0.054, "energy_above_hull_meV_per_atom": 260, "cohesive_energy_eV_per_atom": 4.6, "band_gap_eV": 2.4, "gap_is_direct": false, "least_direct_gap_eV": 2.55, "density_g_per_cm3": 2.85, "volume_Å3_per_atom": 20.33, "magnetic_order": "antiferromagnetic", "kind_of_order_is_decided_in_this_method": true, "net_moment_μB_per_formula_unit": 0.0, "formation_energy_with_spin_orbit_eV_per_atom": 0.053, "band_gap_with_spin_orbit_eV": 2.4, "dimensions_of_bonding": 3, "is_polar": false, "nearest_neighbours_Å": {"C–N": 1.17, "C–S": 1.63, "Mn–N": 2.03, "Hg–S": 2.6}, "neighbours": {"Hg": "4 S at 2.60 Å [HgS₄ tetrahedron, angles 105 to 119°]", "Mn": "4 N at 2.03 Å [MnN₄ tetrahedron, angles 107 to 115°]", "C": "1 N at 1.17 Å and 1 S at 1.63 Å (N–C–S 178°)", "N": "1 C at 1.17 Å and 1 Mn at 2.03 Å (C–N–Mn 176°)", "S": "1 C at 1.63 Å and 1 Hg at 2.60 Å (C–S–Hg 97°)"}, "lowest_mixture_of_other_formulas": [{"formula": "N2", "space_group": "Pa-3", "share_of_atoms": 0.286, "formation_energy_eV_per_atom": -0.016, "structure_is_from": "the Materials Project"}, {"formula": "C", "share_of_atoms": 0.286}, {"formula": "MnS2", "space_group": "P-3m1", "share_of_atoms": 0.214, "formation_energy_eV_per_atom": -0.782, "structure_is_by_analogy": true}, {"formula": "HgS", "space_group": "P3_221", "share_of_atoms": 0.143, "formation_energy_eV_per_atom": -0.24, "structure_is_from": "the Materials Project"}, {"formula": "S", "share_of_atoms": 0.071}], "energy_above_that_mixture_meV_per_atom": 260}, "notes_on_the_results": {"notes": ["DFT reaches this structure both by itself and after a learned potential has taken the relaxation's first steps. No distortion of lower symmetry was looked for, except any that an order of spins or orbitals brings, so the crystal may be unstable against one.", "The formation energy is relative to solid Hg, antiferromagnetic δ-Mn (lower in r²SCAN than its usual form), graphite, N₂ molecules and orthorhombic S₈.", "Without a U, the gap in r²SCAN of a compound with moments on an open d shell can be several times too narrow."]}, "run_times": {"relaxation_and_ground_state": ["r²SCAN single point, 6 runs (spin-polarised): from 8 s (14 atoms, 45 k-points, light settings) to 14 s (14 atoms, 40 k-points, light settings) on 4 vCPUs (AMD EPYC), summing to 64 s.", "r²SCAN single point, 4 runs (spin-polarised): from 10 s (28 atoms, 20 k-points, light settings) to 27 s (28 atoms, 80 k-points) on 16 vCPUs (AMD EPYC), summing to 59 s.", "r²SCAN relaxation, 3 runs (14 atoms, spin-polarised): from 9 s (45 k-points, 2 steps) to 17 s (24 k-points, 9 steps) on 16 vCPUs (AMD EPYC), summing to 37 s.", "r²SCAN single point with band energies, 4 runs (28 atoms, spin-polarised): from 15 s (15 k-points, bands at 13 k-points) to 65 s (80 k-points, bands at 43 k-points) on 16 vCPUs (AMD EPYC), summing to 2.6 min.", "r²SCAN+SOC single point with band energies (28 atoms, 15 k-points, bands at 13 k-points): 33 s on 16 vCPUs (AMD EPYC).", "Together these used 80 vCPU-minutes."]}}